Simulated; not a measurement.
{"reaction": "[BCl2(NEtMe)]2 → 2 BCl2(NEtMe)", "what": "Splitting the dimer of dichloro(ethylmethylamino)borane, in the gas", "ligands": {"NEtMe": "ethylmethylamido"}, "about": "Each species is calculated as one uncharged molecule in vacuum, in its lowest form found, whatever its form in a real solid, liquid or vapour. Molecules are chosen to fill series, and some have never been made.", "series": ["Splitting the dimer of MCl2(NEtMe), in the gas", "Splitting the dimer of B(NEtMe)Z2, in the gas", "Splitting the dimer of BCl2Z, in the gas"], "method": {"program": "The DFT code, in Gaussian basis sets, with all electrons and scalar relativity (X2C).", "structures": "Shapes, conformers and spins were searched with the learned potential OrbMol-v2. The lowest few of each spin were then relaxed in PBE0-D3(BJ), which also gave the harmonic vibrations. That used x2c-TZVPPall on C and H, and the energies' basis on other atoms.", "energies": "Single points on those structures, each with a search for lower electronic states, in x2c-TZVPPall (quadruple zeta from K on) with added diffuse functions, and with no counterpoise correction. Open shells are unrestricted, and so is a singlet where that lowers it. Each species has the spin that is lowest in ωB97M-V, which is the main method. ωB97M(2) is a double hybrid.", "CCSD(T)": "On restricted Hartree–Fock orbitals, in x2c-TZVPPall, plus MP2's change on going to x2c-QZVPPall with added diffuse functions. Hf to Hg instead have cc-pwCVTZ-PP and cc-pwCVQZ-PP, with core potentials. The valence is correlated, with any shells just under it, and the rest is frozen. It isn't extrapolated to a complete basis.", "thermal_terms": "An ideal gas at 1 bar, of rigid rotors with PBE0-D3(BJ)'s unscaled harmonic vibrations. The entropy of modes under about 100 cm⁻¹ is damped by Grimme's formula. Only one conformer counts, so entropies and free energies of floppy molecules are rough. All the methods share these terms, and the spin–orbit shift.", "charges_and_bond_orders": "Intrinsic charges and spin populations come from the DFT code's own form of intrinsic atomic orbitals, and bond orders are Wiberg–Mayer indices in similar orbitals.", "spin_orbit_coupling": "Only degenerate radicals' first-order lowering is counted, from their PBE0 orbitals, or for a free atom from the DFT code's built-in PBE atom."}, "check_against_measurements": "This reaction counts as unchecked, as the check had too few cases like it. On 20 measured enthalpies of splitting dimers (halides of Li, Na, K, Al, Ga, In, Sn and Fe, and Al2Me6), ωB97M-V is off by a mean of 5 kJ/mol (3.1%), and passes the marks that were set beforehand.", "check_of_the_search": "Of 139 random reactions that were searched again, with 2.5 times the effort and other random starts, 0 of 263 species and 2 of 32 saddles came out over 4 kJ/mol lower. The largest fall in a barrier was 41 kJ/mol (13%). The reaction enthalpies moved by a mean of 0.1 kJ/mol (0.04%). That leaves out 1 whose repeat hadn't ended.", "products_less_reactants": {"enthalpy_at_298_K_kJ_per_mol": {"ωB97M-V": 64.1, "PBE0-D3(BJ)": 55.5, "r²SCAN-D4": 43.2, "ωB97M(2)": 66.3, "CCSD(T)": 67.6}, "agreement": "The 5 values agree on its sign. They span 24 kJ/mol, or 38% of ωB97M-V's.", "its_parts_kJ_per_mol": {"ωB97M-V electronic energy": 72.3, "spin–orbit shift": 0.0, "PBE0-D3(BJ) zero-point energy": -13.3, "heating to 298 K": 5.1}, "PBE0-D3(BJ)_entropy_at_298_K_J_per_mol_K": 258, "ωB97M-V_Gibbs_energy_at_1_bar_kJ_per_mol": {"298 K": -13, "500 K": -63, "700 K": -111}, "D3(BJ)_dispersion's_part_of_PBE0's_value_kJ_per_mol": 45.7}, "ceilings_on_the_rate": {"method": "A rough ceiling, as no path was searched: the equilibrium constant, times the rate at which the two products would rejoin if every collision of hard spheres 5 Å across did so, and at most kT/h. A barrier to rejoining, a change of spin or the need to line up makes the real rate lower, perhaps by powers of ten. It's the forward rate alone, in the high-pressure limit, so a small molecule at a reactor's pressure can be far slower, and a surface far faster. The rates aren't checked against measurements, and an error of 10 kJ/mol changes one 8-fold at 300 °C. The methods share their entropies, whose error can be tenfold too, and isn't in the spread.", "200 °C": "In every method it's at the cap that kT/h sets, 10^13.0 per s, so the energies don't limit it.", "300 °C": "In every method it's at the cap that kT/h sets, 10^13.1 per s, so the energies don't limit it.", "400 °C": "In every method it's at the cap that kT/h sets, 10^13.1 per s, so the energies don't limit it."}, "species": [{"species": "[BCl2(NEtMe)]2", "name": "dichloro(ethylmethylamino)borane dimer", "formula": "C6H16B2Cl4N2", "spin": "singlet", "starts_relaxed": {"by the learned potential": 64, "by DFT, until clearly higher": 4}, "in_PBE0-D3(BJ)": {"bonds_to_the_centre": [{"ligand": "Cl", "count": 4, "distances_Å": {"B–Cl": 1.826}, "bond_order": 1.0, "relaxed_force_constant_N_per_m": 243, "ligand's_intrinsic_charge_e": -0.19}, {"ligand": "NEtMe", "count": 2, "binds": "bridging", "distances_Å": {"B–N": [1.609, 1.613]}, "sum_of_those_bonds'_orders": 1.49, "ligand's_intrinsic_charge_e": 0.16}], "angles_degrees": {"Cl–B–Cl": [110], "Cl–B–N": [113, 115], "N–B–N": [92]}, "distance_between_the_centres_Å": 2.203, "bond_order_between_the_centres": 0.04, "centre's_charge_e": {"intrinsic": 0.21, "Bader": 2.08}, "dipole_moment_D": 1.35, "highest_filled_level_eV": -8.08, "orbital_gap_eV": 7.79, "zero_point_energy_kJ_per_mol": 638.3, "entropy_at_298_K_J_per_mol_K": 524, "strongest_harmonic_infrared_bands_[cm⁻¹,km/mol]": [[851, 340], [863, 204], [932, 176], [1014, 84], [1197, 98]], "atoms_Å": "B 0.000 0.000 0.000; Cl 1.294 -0.720 -1.069; Cl -0.067 -0.908 1.580; C 0.481 3.554 1.748; C 0.560 2.055 1.553; N 0.114 1.595 0.209; C 0.960 2.258 -0.807; H 1.225 4.099 1.167; H 0.663 3.775 2.800; H -0.509 3.933 1.494; H 1.582 1.692 1.686; H -0.060 1.553 2.288; H 2.005 2.062 -0.572; H 0.755 1.873 -1.798; H 0.763 3.326 -0.803; B -1.461 1.645 -0.111; Cl -1.953 2.924 -1.318; Cl -2.482 1.795 1.392; C -2.363 -2.201 -0.670; C -2.528 -0.763 -0.228; N -1.443 0.142 -0.697; C -1.409 0.091 -2.175; H -2.526 -2.341 -1.738; H -3.100 -2.810 -0.145; H -1.374 -2.582 -0.413; H -3.467 -0.343 -0.594; H -2.548 -0.709 0.855; H -2.403 0.323 -2.554; H -0.713 0.818 -2.575; H -1.099 -0.898 -2.498"}}, {"species": "BCl2(NEtMe)", "name": "dichloro(ethylmethylamino)borane", "formula": "C3H8BCl2N", "spin": "singlet", "starts_relaxed": {"by the learned potential": 32, "by DFT, until clearly higher": 1}, "in_PBE0-D3(BJ)": {"bonds_to_the_centre": [{"ligand": "Cl", "count": 2, "distances_Å": {"B–Cl": 1.769}, "bond_order": 1.11, "relaxed_force_constant_N_per_m": 322, "ligand's_intrinsic_charge_e": -0.12}, {"ligand": "NEtMe", "count": 1, "distances_Å": {"B–N": 1.387}, "bond_order": 1.32, "relaxed_force_constant_N_per_m": 669, "ligand's_intrinsic_charge_e": 0.03}], "angles_degrees": {"Cl–B–Cl": [117], "Cl–B–N": [121, 122]}, "centre's_charge_e": {"intrinsic": 0.21, "Bader": 2.11}, "dipole_moment_D": 3.2, "highest_filled_level_eV": -7.49, "orbital_gap_eV": 7.2, "zero_point_energy_kJ_per_mol": 312.5, "entropy_at_298_K_J_per_mol_K": 391, "strongest_harmonic_infrared_bands_[cm⁻¹,km/mol]": [[952, 228], [1165, 69], [1233, 85], [1549, 208], [3053, 57]], "atoms_Å": "B 0.000 0.000 0.000; Cl -1.708 -0.315 -0.334; Cl 1.055 0.223 -1.403; C 2.182 1.809 1.840; C 1.902 0.339 1.583; N 0.498 0.072 1.292; C -0.323 -0.061 2.478; H 3.234 1.955 2.092; H 1.584 2.195 2.667; H 1.958 2.399 0.951; H 2.505 -0.011 0.747; H 2.180 -0.259 2.455; H -0.245 0.833 3.102; H -1.365 -0.201 2.206; H 0.006 -0.919 3.070"}}], "notes_on_the_results": {"remarks": ["The dimer is bridged by 2 NEtMe."]}, "run_times": ["search over shapes, conformers and spins, with the learned potential OrbMol-v2, 2 runs (15 to 30 atoms): 77 to 598 s each on 4 vCPUs (AMD EPYC).", "PBE0-D3(BJ) relaxations and vibrations, in the DFT code (30 atoms): 571 s on 16 vCPUs (AMD EPYC).", "single points in four functionals, with PBE0's charges and bond orders, in the DFT code (30 atoms): 194 s on 16 vCPUs (AMD EPYC).", "PBE0-D3(BJ) relaxations and vibrations, in the DFT code (15 atoms): 90 s on 8 vCPUs (AMD EPYC).", "single points in four functionals, with PBE0's charges and bond orders, in the DFT code (15 atoms): 63 s on 8 vCPUs (AMD EPYC).", "CCSD(T) in a triple-zeta basis, and MP2 in a quadruple-zeta one, in the DFT code (30 atoms): 82 s on one H200.", "CCSD(T) in a triple-zeta basis, and MP2 in a quadruple-zeta one, in the DFT code (15 atoms): 108 s on 16 vCPUs (AMD EPYC)."]}